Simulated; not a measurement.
{"formula": "Mn2Sb3", "space_group": "R-3c", "property": "orbital make-up of the electronic states", "method": {"name": "r²SCAN, with Löwdin's projections of the states", "program": "our DFT code", "known_error": "In our tests on 61 crystals, our DFT code and VASP agreed within 0.05 eV on a centre and 1 point on a share nine times in ten, but another choice of orbitals often changes a share by 10 to 60% of itself, and typically moves a centre by 0.1 eV, or by 0.3 for an early metal's d and 0.7 for a metal's p."}, "notes": ["Our DFT code projects the states on free atoms' orbitals, made orthogonal by Löwdin's method, and our own script averages over energy, so counts and shares are approximate.", "A shell's centre is the mean energy of the middle 80% of its filled states, over all its element's atoms, and its marks are the means around their 10% and 90% points. Its count includes its share of the bonds, so a formally empty shell has one too.", "Energies are from the Fermi level, and states are counted down to −12 eV, or −17 for Sb 5s and Sb 5p. A shell may have gaps between its marks, so its centre is a mean and needn't be a level. Weight in a distant band can pull a mark far out, and the centre too.", "Densities of states are of both spins, and are converged to about 5%, except beside narrow peaks and in dips. Those at the Fermi level are averaged over about 0.1 eV, so beside a steep edge they take in its tail.", "The rest of the states lies in shells that aren't named, such as most elements' outer s, or in no orbital, as between the atoms. Most metals' empty p shells aren't projected on, so their neighbours' counts and shares take in part of that weight.", "These states are calculated without spin–orbit coupling, which would split Sb 5p.", "The remaining notes are on the crystal's structure and ground state.", "r²SCAN can give a metal moments that are too large, or that the real one lacks, and can choose the wrong order.", "r²SCAN's large moments on Mn made several metals' volumes over 5% too large in our tests."], "caution": "The crystal's structure or ground state is in some doubt; see the notes after the results.", "values": {"filled_shells": {"Mn 3d": {"electrons_per_atom": 5.6, "centre_eV": -3.15, "lower_mark_eV": -4.4, "upper_mark_eV": -1.3}, "Sb 5s": {"electrons_per_atom": 1.8, "centre_eV": -9.42, "lower_mark_eV": -10.9, "upper_mark_eV": -5.4}, "Sb 5p": {"electrons_per_atom": 3.6, "centre_eV": -2.9, "lower_mark_eV": -5.6, "upper_mark_eV": -0.8}}, "states_at_the_fermi_level_per_eV_per_atom": 0.42, "mean_states_per_eV_per_atom_in_ranges_from_the_fermi_level": {"−1.5 to 0 eV": 0.52, "−0.3 to 0 eV": 0.41, "0 to 0.3 eV": 0.43, "0 to 1.5 eV": 0.7}, "shares_at_the_fermi_level_percent": {"Sb 5p": 52, "Mn 3d": 38, "Sb 5s": 4, "the rest": 6}, "states_at_the_fermi_level_per_eV_per_atom_of_its_element": {"Mn 3d": 0.4, "Sb 5s": 0.03, "Sb 5p": 0.36}}, "structure": {"cell": {"a": 7.024, "c": 16.419}, "sites": [["Mn", "12c", 0, 0, 0.1633], ["Sb", "18e", 0.3371, 0, 0.25]], "relaxed_in": "r²SCAN", "starting_structure": "a calculated one from the Alexandria database"}, "ground_state": {"method": "r²SCAN", "program": "our DFT code", "energy_above_hull_meV_per_atom": 118, "magnetic_order": "antiferromagnetic"}, "notes_on_the_results": {"notes": ["Within 1.5 eV of the Fermi level the density of states, per eV and atom and averaged over about 0.1 eV, is highest (1.08) at +1.35 eV. Within 1.5 eV of the Fermi level it is lowest (0.39) at −0.30 eV.", "The remaining notes are on the crystal's structure and ground state.", "In its magnetic order, a distortion shifts atoms by up to 0.02 Å, which is averaged out in the structure that is given."]}, "run_times": {"this_property": ["Our DFT code, r²SCAN single point with density of states (20 atoms, 6×6×6 k-mesh, 11×11×11 k-mesh for the density of states, spin-polarised): 3.5 min on 16 vCPUs (AMD EPYC)."]}}